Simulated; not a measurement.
{"material": "amorphous SiO₂/largely crystalline HfO₂ with an oxide layer of 50% B and 50% Ca, at 10.9×10¹⁴ cations/cm²", "family": "thinner and thicker dipole layers between amorphous silica and largely crystalline hafnia", "design": {"dopant": "B", "codopant": "Ca", "share": 50, "cations": 12}, "added_cations_1e14_per_cm2": {"B": 5.44, "Ca": 5.44}, "method": "Learned potentials made this structure. NEP89 quenched the two films, and PET-MAD relaxed them, and then, with every mass set to 25 u, melted the middle of the stack at 5000 K, held it at 3200 K for 4.5 ps, cooled it to 1400 K in 9 ps and then to 100 K, and relaxed it. r²SCAN at 500 eV (PAW, Γ point, dipole correction) then relaxed it for up to 12 steps, towards 0.12 eV/Å. Atoms tagged 0 stayed where the potentials put them, and those tagged 2 moved as one body. The undoped stacks' and crystalline oxides' values were calculated beforehand in the DFT code, with the same PAW files. A threshold shift is the vacuum step of a blank, which is the same stack with a layer of HfO₂, less this stack's. The blank's layer has as many cations as this one. What HSE06 adds to the blank is taken from a blank with eight. No cell was tested for whether bonds still join the silica to the hafnia.", "check_against_measurements": "At this dose the method failed its check. With La, Al and Y, mean shifts from the blank were 0.37 V off, where predicting no shift gives 0.29, though the three came out in the measured order. From the stack with no layer, which wasn't the check's zero, they were 0.20 V off. The measured values were interpolated or scaled from other doses, and the other elements and quantities are unchecked at this one. No measured shift was compared for B. No measured shift was compared for Ca.", "limits": "There is no silicon channel, gate metal or fixed charge, and the layer was put at the interface by hand. The potentials have no explicit long-range electrostatics. PET-MAD's energies favour large dipoles more than r²SCAN's do, so it probably exaggerates differences between layers. The slab's free faces can set its gap. The melt's height is fixed by an assumed volume for each oxide, which the added thickness mostly repeats.", "note": "This is one small glass. Its step scatters from glass to glass by 0.6 to 1.2 V, depending on the layer, so only the mean of many is a prediction. A state's shares are as the DFT code divides it among the atoms, and another division would give other shares.", "zero_of_the_shifts": "The blank only adds HfO₂ to HfO₂, which should shift nothing, yet its vacuum step lies 0.41 ± 0.05 V from that of the stack with no layer, for an unknown cause. So the zero of these shifts is unsure by about that much, and those from the blank were mostly more negative than the measured ones.", "threshold_shift_of_all_cells_V": {"mean": -0.853, "standard_error": 0.074, "cells": 128, "mean_from_the_stack_with_no_layer": -0.443}, "r2SCAN": {"vacuum_step_hafnia_less_silica_eV": 0.75, "slab_gap_eV": 3.233, "highest_filled_state_shares": {"O": 0.95, "Si": 0.0, "Hf": 0.04, "Ca": 0.0, "B": 0.0}, "lowest_empty_state_shares": {"O": 0.64, "Si": 0.36, "Hf": 0.0, "Ca": 0.0, "B": 0.0}, "threshold_shift_V": -1.495, "largest_force_left_eV_per_angstrom": 1.266, "dopants": {"B": {"effective_coordination_number": 2.92, "oxygen_bond_angstrom": 1.378, "share_of_its_oxygens_on_Si": 0.07, "share_of_its_oxygens_on_Hf": 0.47}, "Ca": {"effective_coordination_number": 5.43, "oxygen_bond_angstrom": 2.366, "share_of_its_oxygens_on_Si": 0.18, "share_of_its_oxygens_on_Hf": 0.57}}, "Si_O_Si_bridges": 47, "oxygens_on_one_Si": 2, "O_O_bonds": 0}, "structure_from_the_learned_potentials": {"cell_angstrom": [10.5, 10.5, 30.0], "elements": "O O O Si O Si O Si O O O Si Si O Si O Si O O Si O O O Si Si O O O Si Si O Si O Si O Si O Si O Si O O Si O Si O O O O Si O O O O O O O O O O Si O Si O Si O O O O O Si O Hf Hf O Hf O O O O O O Hf O Hf Hf O Hf O Hf O O O O O Hf Hf Hf O O Hf O Hf O O O O Hf Hf O O O Hf O O O Hf O O Hf O O O Hf O O O O O O Hf O Hf O O O Hf O O Hf O O Hf O O O O O Ca B O O O Ca B B O Ca O O B O O O Ca O B B O Ca Ca", "tags": "111010011010001111101001000000111001010101100100101101010011110010001110222112122122121111221112111212121121212122121122212221212111212212121221111111111111111111111111111", "positions_angstrom": [[2.768, 5.812, 10.192], [3.804, 1.515, 12.116], [4.424, 0.158, 9.98], [3.048, 6.274, 8.706], [5.886, 6.146, 10.268], [3.704, 4.766, 6.24], [3.866, 1.414, 7.751], [4.161, 0.01, 11.582], [1.966, 8.75, 14.529], [5.513, 8.206, 5.626], [6.507, 4.885, 12.384], [8.765, 9.824, 6.559], [5.03, 0.634, 8.568], [2.208, 0.648, 5.802], [1.916, 8.526, 12.908], [5.654, 10.032, 12.13], [5.669, 7.376, 9.226], [8.25, 9.049, 11.858], [8.666, 1.476, 9.996], [8.962, 6.721, 6.75], [4.194, 6.397, 12.246], [8.94, 5.704, 8.029], [10.147, 10.12, 5.714], [2.725, 5.696, 11.824], [7.987, 1.631, 8.545], [7.657, 6.452, 5.779], [0.04, 3.918, 9.187], [5.44, 9.821, 7.676], [5.764, 9.775, 6.069], [8.961, 4.293, 8.826], [3.085, 9.398, 12.158], [6.666, 8.862, 11.627], [10.046, 9.506, 10.043], [3.611, 1.467, 6.151], [2.461, 5.691, 5.638], [5.72, 6.219, 11.89], [8.666, 0.412, 7.748], [9.071, 1.949, 11.472], [1.766, 6.825, 7.884], [0.838, 10.17, 9.35], [6.324, 6.992, 7.823], [7.901, 4.225, 10.117], [3.732, 2.974, 11.371], [6.371, 1.542, 8.618], [6.106, 6.777, 6.218], [9.484, 0.645, 12.327], [8.414, 3.063, 7.896], [5.112, 5.533, 5.815], [1.93, 6.919, 12.673], [1.471, 6.856, 6.275], [6.357, 8.612, 10.041], [1.705, 0.532, 10.244], [4.819, 0.511, 5.474], [3.362, 4.146, 12.456], [8.879, 8.308, 7.155], [5.304, 3.213, 10.808], [3.632, 4.993, 7.861], [3.628, 3.132, 5.828], [1.145, 4.917, 11.65], [10.396, 2.836, 11.512], [9.719, 9.664, 11.66], [6.452, 7.518, 12.52], [1.202, 9.896, 6.221], [1.726, 8.403, 5.741], [6.812, 3.736, 11.273], [1.096, 9.805, 7.825], [4.09, 7.516, 8.904], [7.354, 10.024, 5.742], [7.71, 2.608, 12.114], [2.446, 3.075, 10.33], [0.934, 3.698, 10.586], [10.402, 6.494, 6.008], [4.092, 9.422, 24.092], [9.349, 9.417, 24.104], [5.239, 0.669, 24.526], [3.053, 9.435, 20.353], [1.699, 4.196, 20.863], [0.313, 2.417, 22.708], [10.374, 8.999, 15.723], [5.564, 5.92, 22.707], [5.235, 4.171, 24.521], [4.512, 2.319, 18.803], [4.088, 5.918, 24.091], [8.095, 2.417, 22.521], [5.712, 0.707, 19.273], [1.43, 0.669, 22.99], [4.131, 7.627, 20.058], [3.039, 5.933, 16.914], [9.437, 0.465, 20.368], [7.878, 5.92, 20.34], [0.316, 9.418, 22.709], [8.09, 5.92, 22.52], [1.773, 9.542, 18.838], [6.871, 4.088, 20.824], [6.695, 8.491, 16.661], [1.425, 7.667, 22.986], [5.725, 4.061, 18.825], [3.147, 2.45, 20.344], [6.942, 7.69, 20.995], [2.799, 0.673, 24.465], [0.488, 0.722, 19.047], [10.492, 7.663, 24.519], [3.021, 6.004, 20.468], [5.234, 7.669, 24.523], [1.759, 2.455, 18.876], [6.983, 2.318, 18.832], [8.053, 0.669, 24.483], [5.534, 7.97, 18.438], [4.089, 2.418, 24.094], [4.222, 0.678, 20.714], [2.838, 5.915, 22.502], [4.144, 7.567, 17.046], [1.426, 4.167, 22.987], [2.844, 9.429, 22.504], [7.851, 4.731, 18.45], [5.57, 9.422, 22.712], [8.324, 2.44, 20.328], [4.583, 4.641, 17.202], [2.795, 4.17, 24.46], [9.347, 2.414, 24.104], [0.31, 5.916, 22.704], [9.775, 2.434, 18.83], [8.05, 7.669, 24.477], [6.68, 4.169, 23.003], [10.492, 4.166, 24.522], [6.957, 0.75, 20.906], [2.842, 2.416, 22.503], [4.21, 4.348, 20.242], [2.796, 7.671, 24.455], [4.367, 9.723, 18.691], [8.275, 9.246, 20.408], [2.014, 5.679, 18.677], [9.344, 5.915, 24.103], [1.673, 0.71, 20.814], [8.049, 4.168, 24.477], [8.099, 9.426, 22.521], [0.429, 4.062, 19.207], [10.496, 0.666, 24.524], [2.475, 4.929, 15.338], [6.684, 0.67, 23.006], [6.103, 2.258, 15.393], [5.569, 2.419, 22.713], [6.679, 7.67, 23.004], [1.697, 7.634, 20.856], [1.502, 7.473, 16.481], [4.025, 1.211, 15.847], [9.485, 6.134, 14.383], [7.73, 10.135, 15.288], [3.057, 9.913, 16.854], [10.413, 9.914, 16.851], [5.998, 0.297, 16.82], [6.125, 6.169, 19.1], [9.445, 4.34, 20.522], [0.502, 7.603, 18.67], [5.369, 1.272, 15.977], [8.704, 5.105, 17.484], [9.746, 9.629, 17.999], [8.16, 1.846, 14.803], [0.411, 8.97, 12.461], [9.355, 3.79, 14.8], [1.1, 8.331, 15.549], [9.175, 7.482, 19.898], [10.039, 5.291, 17.78], [0.778, 0.45, 16.836], [4.116, 3.401, 15.215], [6.897, 9.464, 19.028], [6.847, 9.797, 16.26], [9.003, 5.07, 15.091], [8.207, 5.389, 16.214], [0.741, 4.863, 13.93], [8.332, 7.88, 15.196]]}, "structure_after_r2SCAN": {"cell_angstrom": [10.5, 10.5, 30.0], "elements": "O O O Si O Si O Si O O O Si Si O Si O Si O O Si O O O Si Si O O O Si Si O Si O Si O Si O Si O Si O O Si O Si O O O O Si O O O O O O O O O O Si O Si O Si O O O O O Si O Hf Hf O Hf O O O O O O Hf O Hf Hf O Hf O Hf O O O O O Hf Hf Hf O O Hf O Hf O O O O Hf Hf O O O Hf O O O Hf O O Hf O O O Hf O O O O O O Hf O Hf O O O Hf O O Hf O O Hf O O O O O Ca B O O O Ca B B O Ca O O B O O O Ca O B B O Ca Ca", "tags": "111010011010001111101001000000111001010101100100101101010011110010001110222112122122121111221112111212121121212122121122212221212111212212121221111111111111111111111111111", "positions_angstrom": [[2.794, 5.82, 10.193], [3.799, 1.564, 12.036], [4.39, 0.157, 9.955], [3.048, 6.274, 8.706], [5.858, 6.16, 10.275], [3.704, 4.766, 6.24], [3.866, 1.414, 7.751], [4.121, 0.044, 11.562], [1.678, 8.897, 14.384], [5.513, 8.206, 5.626], [6.441, 4.852, 12.35], [8.765, 9.824, 6.559], [5.03, 0.634, 8.568], [2.208, 0.648, 5.802], [1.822, 8.573, 12.789], [5.585, 10.022, 12.124], [5.66, 7.375, 9.226], [8.174, 9.097, 11.846], [8.717, 1.513, 9.964], [8.962, 6.721, 6.75], [4.172, 6.409, 12.293], [8.94, 5.704, 8.029], [10.147, 10.12, 5.714], [2.694, 5.712, 11.843], [7.987, 1.631, 8.545], [7.657, 6.452, 5.779], [0.04, 3.918, 9.187], [5.44, 9.821, 7.676], [5.764, 9.775, 6.069], [8.961, 4.293, 8.826], [3.006, 9.476, 12.103], [6.606, 8.878, 11.607], [9.909, 9.522, 9.929], [3.611, 1.467, 6.151], [2.461, 5.691, 5.638], [5.683, 6.205, 11.898], [8.666, 0.412, 7.748], [9.026, 1.96, 11.484], [1.766, 6.825, 7.884], [0.705, 10.23, 9.308], [6.324, 6.992, 7.823], [7.881, 4.28, 10.084], [3.726, 3.0, 11.257], [6.371, 1.542, 8.618], [6.106, 6.777, 6.218], [9.524, 0.643, 12.237], [8.414, 3.063, 7.896], [5.112, 5.533, 5.815], [1.922, 6.992, 12.576], [1.471, 6.856, 6.275], [6.329, 8.628, 10.02], [1.522, 0.626, 10.213], [4.819, 0.511, 5.474], [3.391, 4.156, 12.344], [8.879, 8.308, 7.155], [5.276, 3.242, 10.671], [3.632, 4.993, 7.861], [3.628, 3.132, 5.828], [1.143, 4.929, 11.619], [10.315, 2.932, 11.562], [9.642, 9.681, 11.563], [6.428, 7.524, 12.506], [1.202, 9.896, 6.221], [1.726, 8.403, 5.741], [6.773, 3.739, 11.208], [1.096, 9.805, 7.825], [4.09, 7.516, 8.904], [7.354, 10.024, 5.742], [7.617, 2.578, 11.99], [2.402, 3.075, 10.269], [0.91, 3.697, 10.585], [10.402, 6.494, 6.008], [3.531, 9.376, 23.504], [8.787, 9.371, 23.516], [4.677, 0.623, 23.938], [2.472, 9.382, 19.752], [1.148, 4.138, 20.282], [-0.249, 2.371, 22.12], [9.928, 8.933, 15.275], [5.003, 5.875, 22.119], [4.673, 4.126, 23.933], [3.993, 2.257, 18.252], [3.527, 5.872, 23.504], [7.533, 2.371, 21.933], [5.163, 0.633, 18.746], [0.868, 0.623, 22.402], [3.601, 7.543, 19.508], [2.553, 5.86, 16.382], [8.882, 0.469, 19.792], [7.354, 5.872, 19.795], [-0.246, 9.373, 22.121], [7.528, 5.875, 21.932], [1.291, 9.607, 18.109], [6.333, 4.003, 20.222], [6.176, 8.396, 16.136], [0.863, 7.622, 22.398], [5.214, 3.984, 18.271], [2.595, 2.4, 19.774], [6.4, 7.658, 20.389], [2.237, 0.628, 23.877], [-0.082, 0.683, 18.472], [9.93, 7.617, 23.931], [2.494, 5.943, 19.902], [4.673, 7.623, 23.935], [1.189, 2.4, 18.308], [6.505, 2.184, 18.181], [7.491, 0.623, 23.895], [5.047, 7.887, 17.926], [3.528, 2.372, 23.506], [3.645, 0.628, 20.153], [2.276, 5.869, 21.915], [3.63, 7.509, 16.536], [0.864, 4.121, 22.399], [2.282, 9.384, 21.916], [7.312, 4.583, 17.843], [5.008, 9.376, 22.124], [7.781, 2.391, 19.768], [4.13, 4.629, 16.676], [2.234, 4.124, 23.872], [8.785, 2.369, 23.516], [-0.252, 5.87, 22.116], [9.187, 2.418, 18.174], [7.488, 7.624, 23.889], [6.119, 4.124, 22.415], [9.93, 4.12, 23.934], [6.406, 0.728, 20.335], [2.281, 2.371, 21.915], [3.67, 4.295, 19.665], [2.234, 7.625, 23.867], [3.875, 9.616, 18.204], [7.775, 9.18, 19.829], [1.494, 5.579, 18.113], [8.782, 5.869, 23.515], [1.108, 0.629, 20.221], [7.487, 4.122, 23.889], [7.537, 9.381, 21.934], [-0.113, 4.032, 18.651], [9.934, 0.62, 23.936], [2.104, 4.839, 14.793], [6.123, 0.624, 22.419], [5.835, 2.323, 15.324], [5.007, 2.373, 22.125], [6.118, 7.624, 22.416], [1.155, 7.624, 20.229], [0.932, 7.234, 15.924], [3.636, 1.284, 15.16], [9.05, 6.004, 13.867], [7.489, 10.187, 15.273], [2.833, 9.935, 16.256], [9.645, 9.895, 16.331], [5.35, 0.141, 16.32], [5.643, 6.086, 18.552], [8.906, 4.249, 19.968], [-0.022, 7.54, 18.111], [4.955, 1.298, 15.538], [8.154, 5.191, 16.995], [9.197, 9.443, 17.55], [7.958, 1.968, 16.036], [0.344, 8.894, 12.219], [8.823, 3.796, 14.752], [0.659, 8.293, 15.187], [8.668, 7.401, 19.394], [9.469, 5.386, 17.357], [-0.342, 0.647, 16.277], [3.941, 3.487, 14.65], [6.405, 9.43, 18.456], [6.404, 9.736, 15.919], [8.509, 5.101, 14.722], [7.7, 5.659, 15.758], [0.222, 4.521, 13.681], [7.881, 7.829, 14.713]]}, "run_times": ["melt and quench of 2 cells with the learned potential PET-MAD, 64 runs (171 atoms): 2,069 to 6,524 s each on 4 vCPUs (AMD EPYC, Intel Xeon).", "r²SCAN relaxation, 128 runs (171 atoms): 123 to 849 s each on 16 vCPUs (AMD EPYC, Intel Xeon).", "HSE06 single point, 4 runs (171 atoms): 473 to 707 s each on 16 vCPUs (AMD EPYC)."]}